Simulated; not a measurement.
{"formula": "KFeH4P4O14", "space_group": "P-1", "property": "refractive index and optical absorption", "method": {"name": "r²SCAN+U+rVV10 by independent particles, moved to HSE06's gap, without excitons, local fields, phonons or spin–orbit coupling", "program": "dft", "known_error": "We have no test on magnets, and in our tests on 54 other crystals with direct gaps over 1.2 eV, it missed the refractive index measured below the gap by 3% on average."}, "notes": ["In a magnet one shift for all transitions is crude, and those within an ion's own shell, which colour many such crystals, are missing. Local fields would lower the index and the absorption most for light polarised perpendicular to its layers. In our tests on four layered semiconductors, that index less the one within the layers was 0.2 to 0.6 too high, so a large birefringence may be half the real one, and a small one many times too small or of the wrong sign.", "The onsets share the error of HSE06's gap. In our tests on 44 magnetic insulators of 3d metals, HSE06 missed the measured gap, mostly an edge of absorption, by 0.7 eV on average, and was usually too wide.", "The remaining notes are on the crystal's structure and ground state.", "In our tests on oxides, the gap in r²SCAN with a U missed measured ones by 0.5 eV on average, and was about as often too wide as too narrow.", "r²SCAN+U+rVV10 can choose the wrong magnetic order, or give one to a crystal that really has none."], "values": {"refractive_index_at_long_wavelengths": 1.61, "electronic_permittivity": 2.6, "refractive_index_at_589_nm": 1.63, "refractive_index_at_589_nm_by_polarisation": {"at 15° from b": 1.6, "at 43° from a": 1.64, "at 45° from c": 1.65}, "birefringence_at_long_wavelengths": 0.045, "birefringence_at_589_nm": 0.049, "abbe_number": 45, "onset_of_direct_absorption_at_1_per_μm_eV": 4.44, "onset_above_band_gap_eV": 0.05, "onset_of_direct_absorption_at_10_per_μm_eV": 4.73, "direct_absorption_at_589_nm_per_μm": 0, "efficiency_of_an_ideal_solar_cell_0.5_μm_thick_by_direct_absorption_percent": 0.0}, "structure": {"cell": {"a": 4.953, "b": 7.377, "c": 7.704, "alpha": 82.73, "beta": 83.56, "gamma": 75.21}, "sites": [["K", "1a", 0, 0, 0], ["Fe", "1c", 0, 0.5, 0], ["H", "2i", 0.115, 0.7897, 0.4205], ["H", "2i", 0.3096, -0.0082, 0.6147], ["P", "2i", 0.3192, 0.2332, 0.32], ["P", "2i", 0.4184, 0.611, 0.2371], ["O", "2i", 0.1762, 0.2657, 0.1518], ["O", "2i", 0.1711, 0.1566, 0.482], ["O", "2i", 0.2596, 0.6361, 0.0751], ["O", "2i", 0.2716, 0.4096, 0.7992], ["O", "2i", 0.3016, 0.7797, 0.3474], ["O", "2i", 0.3578, 0.433, 0.3613], ["O", "2i", 0.3799, 0.8939, 0.7147]], "relaxed_in": "r²SCAN+U+rVV10 (U = 2.5 eV on Fe)", "starting_structure": "a calculated one from the Open Quantum Materials Database"}, "ground_state": {"method": "r²SCAN+U+rVV10", "program": "dft", "energy_above_hull_meV_per_atom": 0, "magnetic_order": "antiferromagnetic"}, "notes_on_the_results": {"notes": ["Every transition is moved up by 1.16 eV, which makes the least direct gap 4.41 eV, as in HSE06. That is also its band gap, to within 0.02 eV.", "The transition across r²SCAN+U+rVV10's least direct gap is forbidden or nearly so: its Kane energy 2|p|²/m is under 0.01 eV. No transition at that point up to 3.0 eV higher has a mean Kane energy of 1 eV.", "Some polarisation reaches 1 per μm at 4.41 eV, and at 4.64 eV all of them do, a spread of 0.22 eV. The first polarisation lies at 38° from c and the last at 9° from b, 37° apart.", "Up to 11 eV, the mean ε₂, smoothed, has peaks of 0.90 at 4.9 eV and 1.0 at 6.3 eV."]}, "run_times": {"this_property": ["HSE06 single point with band energies (48 atoms, 12 k-points, bands at 6 k-points, spin-polarised): 63 s on 16 vCPUs (AMD EPYC).", "r²SCAN+U+rVV10 single point with independent-particle optics, 2 runs (48 atoms, 90 k-points, spin-polarised): 1.8 min (1 k-point for the optics, 80 empty bands) and 33 min (135 empty bands) on 16 vCPUs (AMD EPYC).", "Together these used 9.4 vCPU-hours."]}}